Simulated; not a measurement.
{"formula": "Cs2In2(Te4O10)(TeO3)2", "space_group": "P-1", "property": "relaxed structure and ground state", "method": {"name": "revPBE", "program": "dft", "in_general": "The crystal is relaxed with density functional theory in a plane-wave PAW code, using revPBE, a GGA functional, with spin. DFT starts from a learned potential's guess (PET-MAD or PET-OMat) where that lies near the starting structure, and from the starting structure too where the guess goes far. A few collinear magnetic orders are tried wherever a moment survives, and the relaxation keeps the starting symmetry unless such an order lowers it. All this is at 0 K, for perfectly ordered crystals, without zero-point energy, spin–orbit coupling, a Hubbard U or long-range dispersion forces."}, "notes": ["Its formula, as written here, counts as 2 formula units."], "values": {"volume_Å3_per_atom": 20.83, "density_g_per_cm3": 4.65, "formation_energy_eV_per_atom": -1.142, "band_gap_eV": 3.12, "least_direct_gap_eV": 3.15, "magnetic_order": "none"}, "structure": {"cell": {"a": 5.942, "b": 8.368, "c": 11.612, "alpha": 78.68, "beta": 89.91, "gamma": 73.39}, "sites": [["Cs", "2i", 0.1765, 0.6144, 0.3335], ["In", "1a", 0, 0, 0], ["In", "1f", 0.5, 0, 0.5], ["Te", "2i", 0.0566, 0.8365, 0.647], ["Te", "2i", 0.1997, 0.5415, 0.9169], ["Te", "2i", 0.4899, 0.0226, 0.1646], ["O", "2i", 0.1176, 0.47, 0.1007], ["O", "2i", 0.1913, 0.2161, 0.4254], ["O", "2i", 0.1555, 0.771, 0.922], ["O", "2i", 0.2076, 0.6035, 0.7302], ["O", "2i", 0.2491, 0.1164, 0.9011], ["O", "2i", 0.268, 0.9015, 0.1496], ["O", "2i", 0.2593, 0.8353, 0.5204], ["O", "2i", 0.4087, 0.0668, 0.6742]], "relaxed_in": "revPBE", "starting_structure": "a measured one from the Crystallography Open Database", "before_relaxation": {"space_group": "P-1", "cell": {"a": 5.808, "b": 7.746, "c": 11.288, "alpha": 79.55, "beta": 89.42, "gamma": 69.38}, "sites": [["Cs", "2i", 0.1813, 0.61, 0.3391], ["In", "1a", 0, 0, 0], ["In", "1f", 0.5, 0, 0.5], ["Te", "2i", 0.0766, 0.8259, 0.6523], ["Te", "2i", 0.2215, 0.5085, 0.9205], ["Te", "2i", 0.4861, 0.0241, 0.1659], ["O", "2i", 0.1107, 0.465, 0.1026], ["O", "2i", 0.1648, 0.2218, 0.4293], ["O", "2i", 0.184, 0.7561, 0.9228], ["O", "2i", 0.2338, 0.5731, 0.7342], ["O", "2i", 0.2395, 0.1287, 0.9023], ["O", "2i", 0.2743, 0.8955, 0.1481], ["O", "2i", 0.2936, 0.8137, 0.5306], ["O", "2i", 0.4068, 0.0767, 0.6727]]}}, "measured": ["Measured at 298 K: a = 5.808 Å, b = 7.746 Å, c = 11.288 Å, α = 79.55°, β = 89.42° and γ = 69.38° (Bae et al., Inorganic Chemistry, 2014; COD 4341257). The relaxed volume is 16.1% larger. In the measured cell, the relaxed fractional coordinates put every atom within 0.24 Å of its measured place. One Te atom's 3 nearest O in the measured crystal lie at a mean of 1.87 Å, and in the relaxed one the same atoms lie at a mean of 1.91 Å. Either the calculation or the measurement may be at fault, since published coordinates are often much less sure than the cell."], "notes_on_the_results": {"notes": ["Relaxed Cs₂In₂(Te₄O₁₀)(TeO₃)₂ (its formula unit is taken as CsInTe₃O₈): space group P-1, 26 atoms in the primitive cell, 20.83 Å³ per atom, 4.65 g/cm³", "Neighbours: Cs has 9 O at 3.06 to 3.79 Å [1 more O at 4.11 Å]. In1 and In2 have 6 O at 2.20 to 2.24 Å [InO₆ octahedron, angles 87 to 93°]. Te1 and Te3 have 3 O at 1.89 to 1.95 Å [TeO₃ trigonal pyramid]. Te2 has 4 O at 1.88 to 2.19 Å. O1 has 2 Te at 1.93 and 2.19 Å (102° apart) and 1 Cs at 3.23 Å. O2 has 1 Te at 1.89 Å, 1 In at 2.21 Å (Te–O–In 117°) and 2 Cs at 3.27 and 3.79 Å. O3 has 1 Te at 1.88 Å and 1 In at 2.24 Å (Te–O–In 151°). O4 has 2 Te at 1.95 and 2.13 Å (119° apart) and 2 Cs at 3.46 and 3.74 Å. O5 and O8 have 1 Te at 1.90 to 1.91 Å, 1 In at 2.20 to 2.23 Å (Te–O–In 120 to 138°) and 1 Cs at 3.64 to 3.72 Å. O6 and O7 have 1 Te at 1.90 to 1.91 Å, 1 In at 2.22 to 2.24 Å (Te–O–In 119 to 120°) and 1 Cs at 3.06 to 3.24 Å.", "Formation energy: −1.142 eV per atom, from bcc Cs (space group Im-3m), tetragonal In (space group I4/mmm), trigonal Te (space group P3_121) and O₂ molecules.", "Magnetism: no moments survive from a start with parallel spins.", "Band gap (revPBE): 3.12 eV, indirect, from a point near k = (0.26, 0.54, 0.46) to a point near k = (0.51, 0.25, 0.26). At their nearest, the two edges' k-points lie 0.29 Å⁻¹ apart. The least direct gap is 3.15 eV, at a point near k = (0.54, 0.28, 0.31). Here k is in the reciprocal axes of the conventional cell."]}, "run_times": {"this_calculation": ["The learned potential PET-MAD, first guess at the structure, which DFT may not use (26 atoms): 19 s on 4 vCPUs (Intel Xeon).", "revPBE single point, 2 runs (26 atoms): 8 s (24 k-points, spin-polarised) and 24 s (80 k-points) on 16 vCPUs.", "revPBE relaxation, 2 runs (26 atoms, 24 k-points): 7 s (2 steps) and 17 s (11 steps) on 16 vCPUs (AMD EPYC).", "revPBE single point with band energies, 3 runs (26 atoms, 24 k-points): from 11 s (bands at 49 k-points) to 16 s (bands at 85 k-points) on 16 vCPUs (AMD EPYC), summing to 38 s.", "Together these used 26 vCPU-minutes."]}}